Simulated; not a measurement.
{"series": "Ions by the loss of O from SeO2(OH)ₙ, in the gas", "what_changes": "the number of OH ligands, n", "about": "These values are gathered from the members' own records, and the series may have further members that aren't given here. A pair of members is compared in the methods that have both. The methods disagree on it if two put it in opposite orders, each by more than any stated margin, and it's otherwise too close to tell if one is within that margin. Signs are counted likewise. A percentage is null where the mean size is within the margin. Agreement between methods doesn't show that they're right.", "quantities": [{"quantity": "the threshold at 0 K of dissociative attachment, with the electron on what is lost, in eV", "methods_and_checks": ["A threshold is the least energy that an electron has to bring for the parts at rest, with no barrier or resonance calculated, and a negative one means that the step gives out energy. Single points in PySCF, in a triple-zeta basis with diffuse functions (quadruple zeta for CCSD(T)), on ωB97X-D3(BJ) structures, with a shared spin–orbit shift and, unless the value is vertical, zero-point energy. A member may never have been made. Each ion has the lowest form that any start reached. Other isomers weren't searched for, and may lie lower. Thresholds of attachment aren't checked against measurements."], "members": [{"member": "e⁻ + SeO2 → SeO + O⁻", "ωB97M-V": 2.5, "PBE0-D3(BJ)": 2.53, "r²SCAN-D4": 2.61, "B2GP-PLYP-D3(BJ)": 2.71, "CCSD(T)": 2.83}, {"member": "e⁻ + SeO2(OH) → SeO(OH) + O⁻", "ωB97M-V": 0.96, "PBE0-D3(BJ)": 1.16, "r²SCAN-D4": 1.29, "B2GP-PLYP-D3(BJ)": 1.06, "CCSD(T)": 1.18}, {"member": "e⁻ + SeO2(OH)2 → SeO(OH)2 + O⁻", "ωB97M-V": 0.92, "PBE0-D3(BJ)": 1.08, "r²SCAN-D4": 1.11, "B2GP-PLYP-D3(BJ)": 1.03, "CCSD(T)": 1.19}], "agreement": {"margin": 0.05, "all methods": {"on_each_member's_sign": {"agree": 3, "disagree": 0}, "on_each_pair's_order": {"agree": 2, "disagree": 0, "too_close_to_tell": 1}}, "PBE0-D3(BJ) against ωB97M-V": {"on_each_member's_sign": {"agree": 3, "disagree": 0}, "on_each_pair's_order": {"agree": 2, "disagree": 0, "too_close_to_tell": 1}, "mean_difference": 0.13, "mean_absolute_difference_as_percent_of_the_mean_size": 8.9, "mean_absolute_difference_in_changes_between_members_as_percent_of_their_mean_size": 10.8}, "r²SCAN-D4 against ωB97M-V": {"on_each_member's_sign": {"agree": 3, "disagree": 0}, "on_each_pair's_order": {"agree": 2, "disagree": 0, "too_close_to_tell": 1}, "mean_difference": 0.21, "mean_absolute_difference_as_percent_of_the_mean_size": 14.4, "mean_absolute_difference_in_changes_between_members_as_percent_of_their_mean_size": 13.9}, "B2GP-PLYP-D3(BJ) against ωB97M-V": {"on_each_member's_sign": {"agree": 3, "disagree": 0}, "on_each_pair's_order": {"agree": 2, "disagree": 0, "too_close_to_tell": 1}, "mean_difference": 0.14, "mean_absolute_difference_as_percent_of_the_mean_size": 9.6, "mean_absolute_difference_in_changes_between_members_as_percent_of_their_mean_size": 7.0}, "CCSD(T) against ωB97M-V": {"on_each_member's_sign": {"agree": 3, "disagree": 0}, "on_each_pair's_order": {"agree": 2, "disagree": 0, "too_close_to_tell": 1}, "mean_difference": 0.273, "mean_absolute_difference_as_percent_of_the_mean_size": 18.7, "mean_absolute_difference_in_changes_between_members_as_percent_of_their_mean_size": 7.0}}}, {"quantity": "the threshold at 0 K of dissociative ionisation, in eV", "methods_and_checks": ["A threshold is the least energy that an electron has to bring for the parts at rest, with no barrier or resonance calculated, and a negative one means that the step gives out energy. Single points in PySCF, in a triple-zeta basis with diffuse functions (quadruple zeta for CCSD(T)), on ωB97X-D3(BJ) structures, with a shared spin–orbit shift and, unless the value is vertical, zero-point energy. A member may never have been made. Each ion has the lowest form that any start reached. Other isomers weren't searched for, and may lie lower. The check that follows covers only the members that are marked as within it. On 16 measured thresholds of dissociative ionisation (of halomethanes, three hydrides and three carbonyls), ωB97M-V is off by a mean of 0.25 eV (2.1%), which passes the limit of 3% that was set beforehand, as do its trends."], "members": [{"member": "e⁻ + SeO2 → SeO⁺ + O + 2 e⁻", "ωB97M-V": 13.96, "PBE0-D3(BJ)": 14.04, "r²SCAN-D4": 14.28, "B2GP-PLYP-D3(BJ)": 13.96, "CCSD(T)": 14.08}, {"member": "e⁻ + SeO2(OH) → SeO(OH)⁺ + O + 2 e⁻", "ωB97M-V": 11.47, "PBE0-D3(BJ)": 11.65, "r²SCAN-D4": 11.84, "B2GP-PLYP-D3(BJ)": 11.37, "CCSD(T)": 11.48}, {"member": "e⁻ + SeO2(OH)2 → SeO(OH)2⁺ + O + 2 e⁻", "note": "ωB97M-V is 0.35 eV from CCSD(T) for this value, so the main value is unsure.", "ωB97M-V": 12.87, "PBE0-D3(BJ)": 12.85, "r²SCAN-D4": 13.0, "B2GP-PLYP-D3(BJ)": 13.03, "CCSD(T)": 13.23}], "agreement": {"margin": 0.05, "all methods": {"on_each_member's_sign": {"agree": 3, "disagree": 0}, "on_each_pair's_order": {"agree": 3, "disagree": 0}}, "PBE0-D3(BJ) against ωB97M-V": {"on_each_member's_sign": {"agree": 3, "disagree": 0}, "on_each_pair's_order": {"agree": 3, "disagree": 0}, "mean_difference": 0.08, "mean_absolute_difference_as_percent_of_the_mean_size": 0.7, "mean_absolute_difference_in_changes_between_members_as_percent_of_their_mean_size": 8.0}, "r²SCAN-D4 against ωB97M-V": {"on_each_member's_sign": {"agree": 3, "disagree": 0}, "on_each_pair's_order": {"agree": 3, "disagree": 0}, "mean_difference": 0.273, "mean_absolute_difference_as_percent_of_the_mean_size": 2.1, "mean_absolute_difference_in_changes_between_members_as_percent_of_their_mean_size": 9.6}, "B2GP-PLYP-D3(BJ) against ωB97M-V": {"on_each_member's_sign": {"agree": 3, "disagree": 0}, "on_each_pair's_order": {"agree": 3, "disagree": 0}, "mean_difference": 0.02, "mean_absolute_difference_as_percent_of_the_mean_size": 0.7, "mean_absolute_difference_in_changes_between_members_as_percent_of_their_mean_size": 10.4}, "CCSD(T) against ωB97M-V": {"on_each_member's_sign": {"agree": 3, "disagree": 0}, "on_each_pair's_order": {"agree": 3, "disagree": 0}, "mean_difference": 0.163, "mean_absolute_difference_as_percent_of_the_mean_size": 1.3, "mean_absolute_difference_in_changes_between_members_as_percent_of_their_mean_size": 14.1}}}, {"quantity": "the threshold at 0 K of dissociative attachment, with the electron on what remains, in eV", "methods_and_checks": ["A threshold is the least energy that an electron has to bring for the parts at rest, with no barrier or resonance calculated, and a negative one means that the step gives out energy. Single points in PySCF, in a triple-zeta basis with diffuse functions (quadruple zeta for CCSD(T)), on ωB97X-D3(BJ) structures, with a shared spin–orbit shift and, unless the value is vertical, zero-point energy. A member may never have been made. Each ion has the lowest form that any start reached. Other isomers weren't searched for, and may lie lower. Thresholds of attachment aren't checked against measurements."], "members": [{"member": "e⁻ + SeO2 → SeO⁻ + O", "ωB97M-V": 2.53, "PBE0-D3(BJ)": 2.5, "r²SCAN-D4": 2.77, "B2GP-PLYP-D3(BJ)": 2.77, "CCSD(T)": 2.8}, {"member": "e⁻ + SeO2(OH) → SeO(OH)⁻ + O", "ωB97M-V": 1.01, "PBE0-D3(BJ)": 1.2, "r²SCAN-D4": 1.5, "B2GP-PLYP-D3(BJ)": 1.03, "CCSD(T)": 1.09}, {"member": "e⁻ + SeO2(OH)2 → SeO(OH)2⁻ (as loosely held pieces) + O", "note": "SeO(OH)2⁻ has 1 stretched or broken Se–O bond (3.50 Å), 1 stretched or broken O–H bond (2.02 Å) and 1 new O–H contact at a bonding distance (0.97 Å). Without the long bonds, its pieces are SeO2 (Hirshfeld charge -0.81) and H2O (Hirshfeld charge -0.19). So this value isn't comparable with an intact ion's.", "ωB97M-V": 0.59, "PBE0-D3(BJ)": 0.61, "r²SCAN-D4": 0.69, "B2GP-PLYP-D3(BJ)": 0.46, "CCSD(T)": 0.71}], "agreement": {"margin": 0.05, "all methods": {"on_each_member's_sign": {"agree": 3, "disagree": 0}, "on_each_pair's_order": {"agree": 3, "disagree": 0}}, "PBE0-D3(BJ) against ωB97M-V": {"on_each_member's_sign": {"agree": 3, "disagree": 0}, "on_each_pair's_order": {"agree": 3, "disagree": 0}, "mean_difference": 0.06, "mean_absolute_difference_as_percent_of_the_mean_size": 5.8, "mean_absolute_difference_in_changes_between_members_as_percent_of_their_mean_size": 11.3}, "r²SCAN-D4 against ωB97M-V": {"on_each_member's_sign": {"agree": 3, "disagree": 0}, "on_each_pair's_order": {"agree": 3, "disagree": 0}, "mean_difference": 0.277, "mean_absolute_difference_as_percent_of_the_mean_size": 20.1, "mean_absolute_difference_in_changes_between_members_as_percent_of_their_mean_size": 20.1}, "B2GP-PLYP-D3(BJ) against ωB97M-V": {"on_each_member's_sign": {"agree": 3, "disagree": 0}, "on_each_pair's_order": {"agree": 3, "disagree": 0}, "mean_difference": 0.0433, "mean_absolute_difference_as_percent_of_the_mean_size": 9.4, "mean_absolute_difference_in_changes_between_members_as_percent_of_their_mean_size": 19.1}, "CCSD(T) against ωB97M-V": {"on_each_member's_sign": {"agree": 3, "disagree": 0}, "on_each_pair's_order": {"agree": 3, "disagree": 0}, "mean_difference": 0.157, "mean_absolute_difference_as_percent_of_the_mean_size": 11.4, "mean_absolute_difference_in_changes_between_members_as_percent_of_their_mean_size": 9.8}}}]}